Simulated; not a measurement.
{"formula": "SrCr(PO4)2", "space_group": "C2/m", "property": "orbital make-up of the electronic states", "method": {"name": "r²SCAN+U (U = 1 eV on Cr), with Löwdin's projections of the states", "program": "our DFT code", "known_error": "In our tests on eleven compounds of Cr to Ni, VASP's U, which acts on other orbitals than our DFT code's, gave the d states 1 to 9 points more of the valence edge, in one made the lowest empty state another band's, and moved the d states' centre up by up to 0.4 eV and the anion's p down by up to 0.6 in the five where those were compared, while another choice of orbitals often changes a share by 10 to 60% of itself."}, "notes": ["Our DFT code projects the states on free atoms' orbitals, made orthogonal by Löwdin's method, and our own script averages over energy, so counts and shares are approximate.", "A shell's centre is the mean energy of the middle 80% of its filled states, over all its element's atoms, and its marks are the means around their 10% and 90% points. Its count includes its share of the bonds, so a formally empty shell has one too.", "What a shell has below the lowest energy that is counted, as in the 2s bands of N, O and F, is left out, so its count can be short.", "Energies are from the valence-band top, and states are counted down to −12 eV. A shell may have gaps between its marks, so its centre is a mean and needn't be a level. Weight in a distant band can pull a mark far out, and the centre too.", "The U lowers the filled states of the shell that it acts on and raises the empty ones, so these figures depend on its size.", "The shares of the highest filled and the lowest empty state are means over any states that are degenerate with them. Those within 0.3 eV can differ, since a flatter band nearby can outweigh that state.", "The rest of the states lies in shells that aren't named, such as most elements' outer s, or in no orbital, as between the atoms. Most metals' empty p shells aren't projected on, so their neighbours' counts and shares take in part of that weight.", "The empty d shell of Sr is projected on for the shares, and not for the counts.", "The d shell of Sr is wide enough to take in part of the neighbours' states, so its weight in the filled states can be too high.", "The remaining notes are on the crystal's structure and ground state.", "r²SCAN+U can choose the wrong magnetic order, or give one to a crystal that really has none."], "caution": "The crystal's structure or ground state is in some doubt; see the notes after the results.", "structure": {"cell": {"a": 7.847, "b": 5.166, "c": 7.358, "beta": 94.75}, "sites": [["Sr", "2a", 0, 0, 0], ["Cr", "2c", 0, 0, 0.5], ["P", "4i", 0.3713, 0, 0.7123], ["O", "4i", 0.2327, 0, 0.5494], ["O", "4i", 0.3074, 0, 0.9], ["O", "8j", 0.0192, 0.2544, 0.3086]], "relaxed_in": "r²SCAN+U (U = 1 eV on Cr)", "starting_structure": "a calculated one from the Open Quantum Materials Database"}, "values": {"filled_shells": {"Cr 3d": {"electrons_per_atom": 3.9, "centre_eV": -3.27, "lower_mark_eV": -6.9, "upper_mark_eV": -0.4}, "P 3p": {"electrons_per_atom": 1.0, "centre_eV": -5.33, "lower_mark_eV": -6.8, "upper_mark_eV": -2.5}, "O 2p": {"electrons_per_atom": 5.0, "centre_eV": -3.17, "lower_mark_eV": -6.8, "upper_mark_eV": -0.9}}, "shares_within_0.3_eV_of_the_valence_band_top_percent": {"O 2p": 62, "Cr 3d": 34, "Sr 4d": 1, "the rest": 3}, "shares_within_0.3_eV_of_the_conduction_band_bottom_percent": {"Cr 3d": 58, "O 2p": 37, "P 3p": 2, "the rest": 3}, "shares_of_the_highest_filled_state_percent": {"O 2p": 63, "Cr 3d": 34, "the rest": 3}, "shares_of_the_lowest_empty_state_percent": {"Cr 3d": 66, "O 2p": 28, "P 3p": 2, "the rest": 4}, "other_spins_edge_below_the_valence_band_top_eV": 0.35, "other_spins_edge_above_the_conduction_band_bottom_eV": 2.31, "top_and_bottom_have_opposite_spins": false}, "ground_state": {"method": "r²SCAN+U", "program": "our DFT code", "energy_above_hull_meV_per_atom": 11, "magnetic_order": "ferromagnetic", "kind_of_order_is_decided_in_this_method": false}, "notes_on_the_results": {"notes": ["The remaining notes are on the crystal's structure and ground state.", "The magnetic order is undecided, since the lowest states are too close to rank with confidence.", "The gap depends on the order: in r²SCAN+U and on the same k-points, another state, with opposed spins and no net moment, has a gap that is 0.37 eV wider.", "The electrons with a U may settle in several states, and this is the lowest that a search found in this cell.", "In our tests on oxides of tetravalent or pentavalent Cr, so narrow a gap in r²SCAN with a U was typically a quarter of HSE06's. So it may be several times too narrow, though the only one that we could set against measurement was too wide."]}, "run_times": {"this_property": ["Our DFT code, r²SCAN+U single point with density of states, 2 runs (12 atoms, 196 k-points, 1,352-point k-mesh for the density of states, spin-polarised): 36 to 42 s each on 16 vCPUs (AMD EPYC).", "Of these, the runs added for the analysis of the shells (methods run: r²SCAN+U) used 9.6 vCPU-minutes.", "Of these, the runs added for the analysis of the band edges (methods run: r²SCAN+U) used 11 vCPU-minutes.", "A calculation may also rest on runs that weren't added for it."]}}